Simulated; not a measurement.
{"formula": "Cu2V2O7", "space_group": "P-1", "property": "band gap", "method": {"name": "HSE06, without phonons or spin–orbit coupling", "program": "dft", "known_error": "In our tests on nine magnetic oxides of copper, HSE06's gap was always wider than the measured one, by 1.4 eV on average."}, "notes": ["Excitations within a partly filled d shell can absorb light far below this gap.", "Coordinates of k are in the reciprocal axes of the conventional cell.", "The remaining notes are on the crystal's structure and ground state.", "A real form can lie above another if it is made at high pressure or temperature. DFT can also misrank two forms, as r²SCAN puts rutile above anatase, and hcp Co above bcc.", "r²SCAN can choose the wrong magnetic order, or give one to a crystal that really has none."], "caution": "The crystal's structure or ground state is in some doubt; see the notes after the results.", "values": {"band_gap_eV": 3.4, "gap_type": "indirect", "valence_top_at": "zone-boundary point k = (0.5, 0, −0.5)", "conduction_bottom_at": "zone-boundary point k = (0, 0.5, −0.5)", "least_direct_gap_eV": 3.5, "least_direct_gap_at": "zone-boundary point k = (0, 0.5, −0.5)", "sizes_of_the_largest_moments_within_atomic_spheres_μB": {"Cu": 0.76}}, "measured": ["Measured on Cu2V2O7 (C2/c): band gap 2.22 eV (powder, diffuse reflectance).", "Measured on Cu2V2O7 (C2/c): optical gap 1.91 eV (at 0.11 GPa, at room temperature, by optical absorption, on a single crystal).", "Measured on Cu2V2O7 (Fdd2): ordered moment 0.93 μB (for Cu, neutron diffraction).", "Measured on Cu2V2O7 (Fdd2): ordered moment 0.84 μB (for Cu, 5 K, neutron powder diffraction)."], "structure": {"cell": {"a": 5.049, "b": 5.82, "c": 9.4, "alpha": 99.45, "beta": 97.52, "gamma": 97.27}, "sites": [["Cu", "2i", 0.2181, 0.3506, 0.4956], ["Cu", "2i", 0.2319, 0.3517, 0.9882], ["V", "2i", 0.2118, 0.7631, 0.802], ["V", "2i", 0.3345, 0.8316, 0.2818], ["O", "2i", 0.0558, 0.1891, 0.1187], ["O", "2i", 0.0846, 0.6787, 0.1498], ["O", "2i", 0.1142, 0.6201, 0.6221], ["O", "2i", 0.2287, 0.0444, 0.3914], ["O", "2i", 0.3991, 0.0435, 0.8086], ["O", "2i", 0.4102, 0.5989, 0.8964], ["O", "2i", 0.4533, 0.6351, 0.38]], "relaxed_in": "r²SCAN", "starting_structure": "a measured one from the Crystallography Open Database"}, "ground_state": {"method": "r²SCAN", "program": "dft", "energy_above_hull_meV_per_atom": 6, "band_gap_eV": 1.27, "magnetic_order": "antiferromagnetic"}, "notes_on_the_results": {"notes": ["The remaining notes are on the crystal's structure and ground state.", "The crystal lies 6 meV per atom above another structure of this formula, a measured one (COD 9009357) in space group C2/c."]}, "run_times": {"this_property": ["HSE06 single point with band energies (22 atoms, 32 k-points, bands at 3 k-points, spin-polarised): 6.0 min on 16 vCPUs (AMD EPYC)."]}}